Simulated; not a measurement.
{"series": "A film of polar (Pca2₁) HfO₂ (001), 8 cation planes thick, at the polar bulk's lattice, between two like electrodes, with 1/2 O removed and 1/2 N added for each outermost cation at the top face", "what_changes": "both electrodes", "about": "These values are gathered from the members' own records, and the series may have further members that aren't given here. A pair of members is compared in the methods that have both. The methods disagree on it if two put it in opposite orders, each by more than any stated margin, and it's otherwise too close to tell if one is within that margin. Signs are counted likewise. A percentage is null where the mean size is within the margin. Agreement between methods doesn't show that they're right.", "quantities": [{"quantity": "the electron barrier at the top electrode, with the polarisation pointing towards it, with HSE06's band edges, in eV", "methods_and_checks": ["Each is a shorted, periodic stack at 0 K, relaxed in r²SCAN+rVV10 in VASP from one domain, with interfaces that the learned potential PET-MAD proposed. The other methods are single points on that structure. The electrodes are strained onto the film, by amounts and in cells that can differ between members. An alloy is one ordered arrangement. A stack with an electrode of pure Fe, Co or Ni has collinear spin, and any other has no spin, even if it's magnetic. A barrier is the distance from the Fermi level to the film's band edge, extrapolated to its outermost cations along the straight line of the electrostatic potential at its middle's atoms, whose slope is the field. In a polar (001) fluorite that line is fitted with a tail from each face, which falls to 31% a plane, so its field is the one that the middle would have without the faces' distortions. The values with HSE06's edges are r²SCAN+rVV10's, moved by HSE06's shift of the edge in the film's bulk, so for one bulk their changes are r²SCAN+rVV10's own. These ideal interfaces miss our marks against measured ones, which are rough, oxidised and full of defects. Our 52 barriers with HSE06's edges are a mean of 0.6 eV (28%) off, counting three that we couldn't calculate as wholly wrong, and their changes between electrodes 0.47 eV (94%), with 71% of signs right. In GaN the Fermi level always came out too near the valence band, by up to 1.2 eV. In our own tests, HSE06 in the whole stack differed from its edges alone by a mean of 0.15 eV, and by up to 0.7 (25%). An electrode twice as thick moved two stacks' barriers by up to 0.07 eV (3%), and Quantum ESPRESSO matched VASP's PBEsol barriers to a mean of 0.01 eV (under 1%). Faces of nearly the same energy can have very different barriers, and the search can miss a lower one. Between HfO₂, Hf₀.₅Zr₀.₅O₂ and ZrO₂ on one electrode, beyond the usual shift between those films, 30% of the barriers differed by over 0.25 eV (14% of their mean), and the worst by 2.5 eV, which can reverse the change on switching. So such a difference may come from the face that was found, and not from the film or electrode."], "members": [{"member": "Mo(110)", "note": "Its cell has 79 Å², with an electrode strained by up to 2%. The film is reconstructed at the face that the polarisation points towards, which can move a barrier by several tenths of an eV. It has doubts on the k-mesh.", "HSE06's edges on r²SCAN+rVV10's line-up": 1.94}, {"member": "Ti-ended TiN(111)", "note": "Its cell has 79 Å², with an electrode strained by up to 1%. The film is reconstructed at the face that the polarisation points towards, which can move a barrier by several tenths of an eV. It has doubts on spin, carriers that may spill into the film in r²SCAN+rVV10 and a barrier that electrons in the film probably pin.", "HSE06's edges on r²SCAN+rVV10's line-up": 0.68}, {"member": "W(110)", "note": "Its cell has 79 Å², with an electrode strained by up to 2%. The film is reconstructed at the face that the polarisation points towards, which can move a barrier by several tenths of an eV.", "HSE06's edges on r²SCAN+rVV10's line-up": 1.81}]}, {"quantity": "the electron barrier at the top electrode, with the polarisation pointing towards it, in eV", "methods_and_checks": ["Each is a shorted, periodic stack at 0 K, relaxed in r²SCAN+rVV10 in VASP from one domain, with interfaces that the learned potential PET-MAD proposed. The other methods are single points on that structure. The electrodes are strained onto the film, by amounts and in cells that can differ between members. An alloy is one ordered arrangement. A stack with an electrode of pure Fe, Co or Ni has collinear spin, and any other has no spin, even if it's magnetic. A barrier is the distance from the Fermi level to the film's band edge, extrapolated to its outermost cations along the straight line of the electrostatic potential at its middle's atoms, whose slope is the field. In a polar (001) fluorite that line is fitted with a tail from each face, which falls to 31% a plane, so its field is the one that the middle would have without the faces' distortions. These ideal interfaces miss our marks against measured ones, which are rough, oxidised and full of defects. Our 52 barriers with HSE06's edges are a mean of 0.6 eV (28%) off, counting three that we couldn't calculate as wholly wrong, and their changes between electrodes 0.47 eV (94%), with 71% of signs right. In GaN the Fermi level always came out too near the valence band, by up to 1.2 eV. In our own tests, HSE06 in the whole stack differed from its edges alone by a mean of 0.15 eV, and by up to 0.7 (25%). An electrode twice as thick moved two stacks' barriers by up to 0.07 eV (3%), and Quantum ESPRESSO matched VASP's PBEsol barriers to a mean of 0.01 eV (under 1%). Faces of nearly the same energy can have very different barriers, and the search can miss a lower one. Between HfO₂, Hf₀.₅Zr₀.₅O₂ and ZrO₂ on one electrode, beyond the usual shift between those films, 30% of the barriers differed by over 0.25 eV (14% of their mean), and the worst by 2.5 eV, which can reverse the change on switching. So such a difference may come from the face that was found, and not from the film or electrode."], "members": [{"member": "Mo(110)", "note": "Its cell has 79 Å², with an electrode strained by up to 2%. The film is reconstructed at the face that the polarisation points towards, which can move a barrier by several tenths of an eV. It has doubts on the k-mesh.", "r²SCAN+rVV10": 1.52, "PBEsol": 1.31, "LDA": 1.24, "RPBE": 1.42, "TASK": 1.92}, {"member": "Ti-ended TiN(111)", "note": "Its cell has 79 Å², with an electrode strained by up to 1%. The film is reconstructed at the face that the polarisation points towards, which can move a barrier by several tenths of an eV. It has doubts on spin, carriers that may spill into the film in r²SCAN+rVV10 and a barrier that electrons in the film probably pin.", "r²SCAN+rVV10": 0.26, "PBEsol": 0.27, "LDA": 0.26, "RPBE": 0.26, "TASK": 0.26}, {"member": "W(110)", "note": "Its cell has 79 Å², with an electrode strained by up to 2%. The film is reconstructed at the face that the polarisation points towards, which can move a barrier by several tenths of an eV.", "r²SCAN+rVV10": 1.38, "PBEsol": 1.18, "LDA": 1.11, "RPBE": 1.28, "TASK": 1.78}], "agreement": {"margin": 0.05, "all methods": {"on_each_member's_sign": {"agree": 3, "disagree": 0}, "on_each_pair's_order": {"agree": 3, "disagree": 0}}, "PBEsol against r²SCAN+rVV10": {"on_each_member's_sign": {"agree": 3, "disagree": 0}, "on_each_pair's_order": {"agree": 3, "disagree": 0}, "mean_difference": -0.133, "mean_absolute_difference_as_percent_of_the_mean_size": 13.3, "mean_absolute_difference_in_changes_between_members_as_percent_of_their_mean_size": 17.5}, "LDA against r²SCAN+rVV10": {"on_each_member's_sign": {"agree": 3, "disagree": 0}, "on_each_pair's_order": {"agree": 3, "disagree": 0}, "mean_difference": -0.183, "mean_absolute_difference_as_percent_of_the_mean_size": 17.4, "mean_absolute_difference_in_changes_between_members_as_percent_of_their_mean_size": 22.2}, "RPBE against r²SCAN+rVV10": {"on_each_member's_sign": {"agree": 3, "disagree": 0}, "on_each_pair's_order": {"agree": 3, "disagree": 0}, "mean_difference": -0.0667, "mean_absolute_difference_as_percent_of_the_mean_size": 6.3, "mean_absolute_difference_in_changes_between_members_as_percent_of_their_mean_size": 7.9}, "TASK against r²SCAN+rVV10": {"on_each_member's_sign": {"agree": 3, "disagree": 0}, "on_each_pair's_order": {"agree": 3, "disagree": 0}, "mean_difference": 0.267, "mean_absolute_difference_as_percent_of_the_mean_size": 25.3, "mean_absolute_difference_in_changes_between_members_as_percent_of_their_mean_size": 31.7}}}, {"quantity": "the electron barrier at the top electrode, with the polarisation pointing away from it, with HSE06's band edges, in eV", "methods_and_checks": ["Each is a shorted, periodic stack at 0 K, relaxed in r²SCAN+rVV10 in VASP from one domain, with interfaces that the learned potential PET-MAD proposed. The other methods are single points on that structure. The electrodes are strained onto the film, by amounts and in cells that can differ between members. An alloy is one ordered arrangement. A stack with an electrode of pure Fe, Co or Ni has collinear spin, and any other has no spin, even if it's magnetic. A barrier is the distance from the Fermi level to the film's band edge, extrapolated to its outermost cations along the straight line of the electrostatic potential at its middle's atoms, whose slope is the field. In a polar (001) fluorite that line is fitted with a tail from each face, which falls to 31% a plane, so its field is the one that the middle would have without the faces' distortions. The values with HSE06's edges are r²SCAN+rVV10's, moved by HSE06's shift of the edge in the film's bulk, so for one bulk their changes are r²SCAN+rVV10's own. These ideal interfaces miss our marks against measured ones, which are rough, oxidised and full of defects. Our 52 barriers with HSE06's edges are a mean of 0.6 eV (28%) off, counting three that we couldn't calculate as wholly wrong, and their changes between electrodes 0.47 eV (94%), with 71% of signs right. In GaN the Fermi level always came out too near the valence band, by up to 1.2 eV. In our own tests, HSE06 in the whole stack differed from its edges alone by a mean of 0.15 eV, and by up to 0.7 (25%). An electrode twice as thick moved two stacks' barriers by up to 0.07 eV (3%), and Quantum ESPRESSO matched VASP's PBEsol barriers to a mean of 0.01 eV (under 1%). Faces of nearly the same energy can have very different barriers, and the search can miss a lower one. Between HfO₂, Hf₀.₅Zr₀.₅O₂ and ZrO₂ on one electrode, beyond the usual shift between those films, 30% of the barriers differed by over 0.25 eV (14% of their mean), and the worst by 2.5 eV, which can reverse the change on switching. So such a difference may come from the face that was found, and not from the film or electrode."], "members": [{"member": "Mo(110)", "note": "Its cell has 79 Å², with an electrode strained by up to 2%. The film is reconstructed at the face that the polarisation points towards, which can move a barrier by several tenths of an eV. It has doubts on the k-mesh.", "HSE06's edges on r²SCAN+rVV10's line-up": 2.52}, {"member": "Ti-ended TiN(111)", "note": "Its cell has 79 Å², with an electrode strained by up to 1%. The film is reconstructed at the face that the polarisation points towards, which can move a barrier by several tenths of an eV. It has doubts on spin, carriers that may spill into the film in r²SCAN+rVV10 and a barrier that electrons in the film probably pin.", "HSE06's edges on r²SCAN+rVV10's line-up": 1.97}, {"member": "W(110)", "note": "Its cell has 79 Å², with an electrode strained by up to 2%. The film is reconstructed at the face that the polarisation points towards, which can move a barrier by several tenths of an eV.", "HSE06's edges on r²SCAN+rVV10's line-up": 2.22}]}, {"quantity": "the electron barrier at the top electrode, with the polarisation pointing away from it, in eV", "methods_and_checks": ["Each is a shorted, periodic stack at 0 K, relaxed in r²SCAN+rVV10 in VASP from one domain, with interfaces that the learned potential PET-MAD proposed. The other methods are single points on that structure. The electrodes are strained onto the film, by amounts and in cells that can differ between members. An alloy is one ordered arrangement. A stack with an electrode of pure Fe, Co or Ni has collinear spin, and any other has no spin, even if it's magnetic. A barrier is the distance from the Fermi level to the film's band edge, extrapolated to its outermost cations along the straight line of the electrostatic potential at its middle's atoms, whose slope is the field. In a polar (001) fluorite that line is fitted with a tail from each face, which falls to 31% a plane, so its field is the one that the middle would have without the faces' distortions. These ideal interfaces miss our marks against measured ones, which are rough, oxidised and full of defects. Our 52 barriers with HSE06's edges are a mean of 0.6 eV (28%) off, counting three that we couldn't calculate as wholly wrong, and their changes between electrodes 0.47 eV (94%), with 71% of signs right. In GaN the Fermi level always came out too near the valence band, by up to 1.2 eV. In our own tests, HSE06 in the whole stack differed from its edges alone by a mean of 0.15 eV, and by up to 0.7 (25%). An electrode twice as thick moved two stacks' barriers by up to 0.07 eV (3%), and Quantum ESPRESSO matched VASP's PBEsol barriers to a mean of 0.01 eV (under 1%). Faces of nearly the same energy can have very different barriers, and the search can miss a lower one. Between HfO₂, Hf₀.₅Zr₀.₅O₂ and ZrO₂ on one electrode, beyond the usual shift between those films, 30% of the barriers differed by over 0.25 eV (14% of their mean), and the worst by 2.5 eV, which can reverse the change on switching. So such a difference may come from the face that was found, and not from the film or electrode."], "members": [{"member": "Mo(110)", "note": "Its cell has 79 Å², with an electrode strained by up to 2%. The film is reconstructed at the face that the polarisation points towards, which can move a barrier by several tenths of an eV. It has doubts on the k-mesh.", "r²SCAN+rVV10": 2.09, "PBEsol": 1.81, "LDA": 1.73, "RPBE": 1.94, "TASK": 2.57}, {"member": "Ti-ended TiN(111)", "note": "Its cell has 79 Å², with an electrode strained by up to 1%. The film is reconstructed at the face that the polarisation points towards, which can move a barrier by several tenths of an eV. It has doubts on spin, carriers that may spill into the film in r²SCAN+rVV10 and a barrier that electrons in the film probably pin.", "r²SCAN+rVV10": 1.54, "PBEsol": 1.35, "LDA": 1.3, "RPBE": 1.46, "TASK": 1.94}, {"member": "W(110)", "note": "Its cell has 79 Å², with an electrode strained by up to 2%. The film is reconstructed at the face that the polarisation points towards, which can move a barrier by several tenths of an eV.", "r²SCAN+rVV10": 1.8, "PBEsol": 1.52, "LDA": 1.44, "RPBE": 1.65, "TASK": 2.28}], "agreement": {"margin": 0.05, "all methods": {"on_each_member's_sign": {"agree": 3, "disagree": 0}, "on_each_pair's_order": {"agree": 3, "disagree": 0}}, "PBEsol against r²SCAN+rVV10": {"on_each_member's_sign": {"agree": 3, "disagree": 0}, "on_each_pair's_order": {"agree": 3, "disagree": 0}, "mean_difference": -0.25, "mean_absolute_difference_as_percent_of_the_mean_size": 13.8, "mean_absolute_difference_in_changes_between_members_as_percent_of_their_mean_size": 16.4}, "LDA against r²SCAN+rVV10": {"on_each_member's_sign": {"agree": 3, "disagree": 0}, "on_each_pair's_order": {"agree": 3, "disagree": 0}, "mean_difference": -0.32, "mean_absolute_difference_as_percent_of_the_mean_size": 17.7, "mean_absolute_difference_in_changes_between_members_as_percent_of_their_mean_size": 21.8}, "RPBE against r²SCAN+rVV10": {"on_each_member's_sign": {"agree": 3, "disagree": 0}, "on_each_pair's_order": {"agree": 3, "disagree": 0}, "mean_difference": -0.127, "mean_absolute_difference_as_percent_of_the_mean_size": 7.0, "mean_absolute_difference_in_changes_between_members_as_percent_of_their_mean_size": 12.7}, "TASK against r²SCAN+rVV10": {"on_each_member's_sign": {"agree": 3, "disagree": 0}, "on_each_pair's_order": {"agree": 3, "disagree": 0}, "mean_difference": 0.453, "mean_absolute_difference_as_percent_of_the_mean_size": 25.0, "mean_absolute_difference_in_changes_between_members_as_percent_of_their_mean_size": 14.5}}}, {"quantity": "the upward polarisation in the film's middle, as a share of the bulk's at the same strain, after relaxing from the upward state", "methods_and_checks": ["Each is a shorted, periodic stack at 0 K, relaxed in r²SCAN+rVV10 in VASP from one domain, with interfaces that the learned potential PET-MAD proposed. The other methods are single points on that structure. The electrodes are strained onto the film, by amounts and in cells that can differ between members. An alloy is one ordered arrangement. A stack with an electrode of pure Fe, Co or Ni has collinear spin, and any other has no spin, even if it's magnetic. The barriers' changes on switching also miss our mark. Eight are a mean of 0.7 eV (130%) from measured ones, which is worse than guessing no change. SrRuO₃'s screening length on BaTiO₃ is 2.1 and 3.4 times two measured ones. An electrode twice as thick moved two stacks' changes by 0.05 eV (14 and 10%). Faces of nearly the same energy can have very different barriers, and the search can miss a lower one. Between HfO₂, Hf₀.₅Zr₀.₅O₂ and ZrO₂ on one electrode, beyond the usual shift between those films, 30% of the barriers differed by over 0.25 eV (14% of their mean), and the worst by 2.5 eV, which can reverse the change on switching. So such a difference may come from the face that was found, and not from the film or electrode."], "members": [{"member": "Mo(110)", "note": "Its cell has 79 Å², with an electrode strained by up to 2%. The film is reconstructed at the face that the polarisation points towards, which can move a barrier by several tenths of an eV. It has doubts on the k-mesh.", "r²SCAN+rVV10": 0.95}, {"member": "Ti-ended TiN(111)", "note": "Its cell has 79 Å², with an electrode strained by up to 1%. The film is reconstructed at the face that the polarisation points towards, which can move a barrier by several tenths of an eV. It has doubts on spin, carriers that may spill into the film in r²SCAN+rVV10 and a barrier that electrons in the film probably pin.", "r²SCAN+rVV10": 0.87}, {"member": "W(110)", "note": "Its cell has 79 Å², with an electrode strained by up to 2%. The film is reconstructed at the face that the polarisation points towards, which can move a barrier by several tenths of an eV.", "r²SCAN+rVV10": 0.94}]}, {"quantity": "the downward polarisation in the film's middle, as a share of the bulk's at the same strain, after relaxing from the downward state", "methods_and_checks": ["Each is a shorted, periodic stack at 0 K, relaxed in r²SCAN+rVV10 in VASP from one domain, with interfaces that the learned potential PET-MAD proposed. The other methods are single points on that structure. The electrodes are strained onto the film, by amounts and in cells that can differ between members. An alloy is one ordered arrangement. A stack with an electrode of pure Fe, Co or Ni has collinear spin, and any other has no spin, even if it's magnetic. The barriers' changes on switching also miss our mark. Eight are a mean of 0.7 eV (130%) from measured ones, which is worse than guessing no change. SrRuO₃'s screening length on BaTiO₃ is 2.1 and 3.4 times two measured ones. An electrode twice as thick moved two stacks' changes by 0.05 eV (14 and 10%). Faces of nearly the same energy can have very different barriers, and the search can miss a lower one. Between HfO₂, Hf₀.₅Zr₀.₅O₂ and ZrO₂ on one electrode, beyond the usual shift between those films, 30% of the barriers differed by over 0.25 eV (14% of their mean), and the worst by 2.5 eV, which can reverse the change on switching. So such a difference may come from the face that was found, and not from the film or electrode."], "members": [{"member": "Mo(110)", "note": "Its cell has 79 Å², with an electrode strained by up to 2%. The film is reconstructed at the face that the polarisation points towards, which can move a barrier by several tenths of an eV. It has doubts on the k-mesh.", "r²SCAN+rVV10": 1.03}, {"member": "Ti-ended TiN(111)", "note": "Its cell has 79 Å², with an electrode strained by up to 1%. The film is reconstructed at the face that the polarisation points towards, which can move a barrier by several tenths of an eV. It has doubts on spin, carriers that may spill into the film in r²SCAN+rVV10 and a barrier that electrons in the film probably pin.", "r²SCAN+rVV10": 0.95}, {"member": "W(110)", "note": "Its cell has 79 Å², with an electrode strained by up to 2%. The film is reconstructed at the face that the polarisation points towards, which can move a barrier by several tenths of an eV.", "r²SCAN+rVV10": 1.08}]}, {"quantity": "the top electrode's electron barrier with the polarisation pointing away from it, less that with it pointing towards it, in eV", "methods_and_checks": ["Each is a shorted, periodic stack at 0 K, relaxed in r²SCAN+rVV10 in VASP from one domain, with interfaces that the learned potential PET-MAD proposed. The other methods are single points on that structure. The electrodes are strained onto the film, by amounts and in cells that can differ between members. An alloy is one ordered arrangement. A stack with an electrode of pure Fe, Co or Ni has collinear spin, and any other has no spin, even if it's magnetic. A barrier is the distance from the Fermi level to the film's band edge, extrapolated to its outermost cations along the straight line of the electrostatic potential at its middle's atoms, whose slope is the field. In a polar (001) fluorite that line is fitted with a tail from each face, which falls to 31% a plane, so its field is the one that the middle would have without the faces' distortions. A cubic electrode on a perovskite starts from one registry in both polarities, and otherwise each polarity has its own lowest interfaces. A change in their bonding can outweigh the imperfect screening, and reverse the sign. The barriers' changes on switching also miss our mark. Eight are a mean of 0.7 eV (130%) from measured ones, which is worse than guessing no change. SrRuO₃'s screening length on BaTiO₃ is 2.1 and 3.4 times two measured ones. An electrode twice as thick moved two stacks' changes by 0.05 eV (14 and 10%). Faces of nearly the same energy can have very different barriers, and the search can miss a lower one. Between HfO₂, Hf₀.₅Zr₀.₅O₂ and ZrO₂ on one electrode, beyond the usual shift between those films, 30% of the barriers differed by over 0.25 eV (14% of their mean), and the worst by 2.5 eV, which can reverse the change on switching. So such a difference may come from the face that was found, and not from the film or electrode."], "members": [{"member": "Mo(110)", "note": "Its cell has 79 Å², with an electrode strained by up to 2%. The film is reconstructed at the face that the polarisation points towards, which can move a barrier by several tenths of an eV. It has doubts on the k-mesh.", "r²SCAN+rVV10": 0.57, "PBEsol": 0.49, "LDA": 0.49, "RPBE": 0.52, "TASK": 0.65}, {"member": "Ti-ended TiN(111)", "note": "Its cell has 79 Å², with an electrode strained by up to 1%. The film is reconstructed at the face that the polarisation points towards, which can move a barrier by several tenths of an eV. It has doubts on spin, carriers that may spill into the film in r²SCAN+rVV10 and a barrier that electrons in the film probably pin.", "r²SCAN+rVV10": 1.28, "PBEsol": 1.08, "LDA": 1.03, "RPBE": 1.19, "TASK": 1.68}, {"member": "W(110)", "note": "Its cell has 79 Å², with an electrode strained by up to 2%. The film is reconstructed at the face that the polarisation points towards, which can move a barrier by several tenths of an eV.", "r²SCAN+rVV10": 0.41, "PBEsol": 0.35, "LDA": 0.33, "RPBE": 0.37, "TASK": 0.5}], "agreement": {"margin": 0.05, "all methods": {"on_each_member's_sign": {"agree": 3, "disagree": 0}, "on_each_pair's_order": {"agree": 3, "disagree": 0}}, "PBEsol against r²SCAN+rVV10": {"on_each_member's_sign": {"agree": 3, "disagree": 0}, "on_each_pair's_order": {"agree": 3, "disagree": 0}, "mean_difference": -0.113, "mean_absolute_difference_as_percent_of_the_mean_size": 15.0, "mean_absolute_difference_in_changes_between_members_as_percent_of_their_mean_size": 16.1}, "LDA against r²SCAN+rVV10": {"on_each_member's_sign": {"agree": 3, "disagree": 0}, "on_each_pair's_order": {"agree": 3, "disagree": 0}, "mean_difference": -0.137, "mean_absolute_difference_as_percent_of_the_mean_size": 18.1, "mean_absolute_difference_in_changes_between_members_as_percent_of_their_mean_size": 19.5}, "RPBE against r²SCAN+rVV10": {"on_each_member's_sign": {"agree": 3, "disagree": 0}, "on_each_pair's_order": {"agree": 3, "disagree": 0}, "mean_difference": -0.06, "mean_absolute_difference_as_percent_of_the_mean_size": 8.0, "mean_absolute_difference_in_changes_between_members_as_percent_of_their_mean_size": 5.7}, "TASK against r²SCAN+rVV10": {"on_each_member's_sign": {"agree": 3, "disagree": 0}, "on_each_pair's_order": {"agree": 3, "disagree": 0}, "mean_difference": 0.19, "mean_absolute_difference_as_percent_of_the_mean_size": 25.2, "mean_absolute_difference_in_changes_between_members_as_percent_of_their_mean_size": 36.8}}}, {"quantity": "the top electrode's effective screening length, in Å", "methods_and_checks": ["Each is a shorted, periodic stack at 0 K, relaxed in r²SCAN+rVV10 in VASP from one domain, with interfaces that the learned potential PET-MAD proposed. The other methods are single points on that structure. The electrodes are strained onto the film, by amounts and in cells that can differ between members. An alloy is one ordered arrangement. A stack with an electrode of pure Fe, Co or Ni has collinear spin, and any other has no spin, even if it's magnetic. A barrier is the distance from the Fermi level to the film's band edge, extrapolated to its outermost cations along the straight line of the electrostatic potential at its middle's atoms, whose slope is the field. In a polar (001) fluorite that line is fitted with a tail from each face, which falls to 31% a plane, so its field is the one that the middle would have without the faces' distortions. The effective screening length is ε₀ times the barrier's change on switching, over the displacement field's. A cubic electrode on a perovskite starts from one registry in both polarities, and otherwise each polarity has its own lowest interfaces. A change in their bonding can outweigh the imperfect screening, and reverse the sign. The barriers' changes on switching also miss our mark. Eight are a mean of 0.7 eV (130%) from measured ones, which is worse than guessing no change. SrRuO₃'s screening length on BaTiO₃ is 2.1 and 3.4 times two measured ones. An electrode twice as thick moved two stacks' changes by 0.05 eV (14 and 10%). Faces of nearly the same energy can have very different barriers, and the search can miss a lower one. Between HfO₂, Hf₀.₅Zr₀.₅O₂ and ZrO₂ on one electrode, beyond the usual shift between those films, 30% of the barriers differed by over 0.25 eV (14% of their mean), and the worst by 2.5 eV, which can reverse the change on switching. So such a difference may come from the face that was found, and not from the film or electrode."], "members": [{"member": "Mo(110)", "note": "Its cell has 79 Å², with an electrode strained by up to 2%. The film is reconstructed at the face that the polarisation points towards, which can move a barrier by several tenths of an eV. It has doubts on the k-mesh.", "r²SCAN+rVV10": 0.047}, {"member": "Ti-ended TiN(111)", "note": "Its cell has 79 Å², with an electrode strained by up to 1%. The film is reconstructed at the face that the polarisation points towards, which can move a barrier by several tenths of an eV. It has doubts on spin, carriers that may spill into the film in r²SCAN+rVV10 and a barrier that electrons in the film probably pin.", "r²SCAN+rVV10": 0.117}, {"member": "W(110)", "note": "Its cell has 79 Å², with an electrode strained by up to 2%. The film is reconstructed at the face that the polarisation points towards, which can move a barrier by several tenths of an eV.", "r²SCAN+rVV10": 0.033}]}, {"quantity": "the built-in voltage, as the top's electron barrier less the bottom's at no displacement field, in V", "methods_and_checks": ["Each is a shorted, periodic stack at 0 K, relaxed in r²SCAN+rVV10 in VASP from one domain, with interfaces that the learned potential PET-MAD proposed. The other methods are single points on that structure. The electrodes are strained onto the film, by amounts and in cells that can differ between members. An alloy is one ordered arrangement. A stack with an electrode of pure Fe, Co or Ni has collinear spin, and any other has no spin, even if it's magnetic. A barrier is the distance from the Fermi level to the film's band edge, extrapolated to its outermost cations along the straight line of the electrostatic potential at its middle's atoms, whose slope is the field. In a polar (001) fluorite that line is fitted with a tail from each face, which falls to 31% a plane, so its field is the one that the middle would have without the faces' distortions. The four built-in voltages that we checked against measurements were a mean of 1.3 V (about 190%) off, and two had the wrong sign. Faces of nearly the same energy can have very different barriers, and the search can miss a lower one. Between HfO₂, Hf₀.₅Zr₀.₅O₂ and ZrO₂ on one electrode, beyond the usual shift between those films, 30% of the barriers differed by over 0.25 eV (14% of their mean), and the worst by 2.5 eV, which can reverse the change on switching. So such a difference may come from the face that was found, and not from the film or electrode."], "members": [{"member": "Mo(110)", "note": "Its cell has 79 Å², with an electrode strained by up to 2%. The film is reconstructed at the face that the polarisation points towards, which can move a barrier by several tenths of an eV. It has doubts on the k-mesh.", "r²SCAN+rVV10": -0.29, "PBEsol": -0.24, "LDA": -0.25, "RPBE": -0.26, "TASK": -0.32}, {"member": "Ti-ended TiN(111)", "note": "Its cell has 79 Å², with an electrode strained by up to 1%. The film is reconstructed at the face that the polarisation points towards, which can move a barrier by several tenths of an eV. It has doubts on spin, carriers that may spill into the film in r²SCAN+rVV10 and a barrier that electrons in the film probably pin.", "r²SCAN+rVV10": -0.29, "PBEsol": -0.19, "LDA": -0.18, "RPBE": -0.25, "TASK": -0.46}, {"member": "W(110)", "note": "Its cell has 79 Å², with an electrode strained by up to 2%. The film is reconstructed at the face that the polarisation points towards, which can move a barrier by several tenths of an eV.", "r²SCAN+rVV10": -0.44, "PBEsol": -0.39, "LDA": -0.38, "RPBE": -0.4, "TASK": -0.48}], "agreement": {"margin": 0.05, "all methods": {"on_each_member's_sign": {"agree": 3, "disagree": 0}, "on_each_pair's_order": {"agree": 1, "disagree": 1, "too_close_to_tell": 1}}, "PBEsol against r²SCAN+rVV10": {"on_each_member's_sign": {"agree": 3, "disagree": 0}, "on_each_pair's_order": {"agree": 2, "disagree": 0, "too_close_to_tell": 1}, "mean_difference": 0.0667, "mean_absolute_difference_as_percent_of_the_mean_size": 19.6, "mean_absolute_difference_in_changes_between_members_as_percent_of_their_mean_size": 33.3}, "LDA against r²SCAN+rVV10": {"on_each_member's_sign": {"agree": 3, "disagree": 0}, "on_each_pair's_order": {"agree": 2, "disagree": 0, "too_close_to_tell": 1}, "mean_difference": 0.07, "mean_absolute_difference_as_percent_of_the_mean_size": 20.6, "mean_absolute_difference_in_changes_between_members_as_percent_of_their_mean_size": 46.7}, "RPBE against r²SCAN+rVV10": {"on_each_member's_sign": {"agree": 3, "disagree": 0}, "on_each_pair's_order": {"agree": 2, "disagree": 0, "too_close_to_tell": 1}, "mean_difference": 0.0367, "mean_absolute_difference_as_percent_of_the_mean_size": 10.8, "mean_absolute_difference_in_changes_between_members_as_percent_of_their_mean_size": 6.7}, "TASK against r²SCAN+rVV10": {"on_each_member's_sign": {"agree": 3, "disagree": 0}, "on_each_pair's_order": {"agree": 1, "disagree": 0, "too_close_to_tell": 2}, "mean_difference": -0.08, "mean_absolute_difference_as_percent_of_the_mean_size": 23.5, "mean_absolute_difference_in_changes_between_members_as_percent_of_their_mean_size": 93.3}}}, {"quantity": "the energy polarised upwards less downwards, in J/m²", "methods_and_checks": ["Each is a shorted, periodic stack at 0 K, relaxed in r²SCAN+rVV10 in VASP from one domain, with interfaces that the learned potential PET-MAD proposed. The other methods are single points on that structure. The electrodes are strained onto the film, by amounts and in cells that can differ between members. An alloy is one ordered arrangement. A stack with an electrode of pure Fe, Co or Ni has collinear spin, and any other has no spin, even if it's magnetic. These energies have no measured values to be checked against. Faces of nearly the same energy can have very different barriers, and the search can miss a lower one. Between HfO₂, Hf₀.₅Zr₀.₅O₂ and ZrO₂ on one electrode, beyond the usual shift between those films, 30% of the barriers differed by over 0.25 eV (14% of their mean), and the worst by 2.5 eV, which can reverse the change on switching. So such a difference may come from the face that was found, and not from the film or electrode."], "members": [{"member": "Mo(110)", "note": "Its cell has 79 Å², with an electrode strained by up to 2%. The film is reconstructed at the face that the polarisation points towards, which can move a barrier by several tenths of an eV. It has doubts on the k-mesh.", "r²SCAN+rVV10": 0.04, "PBEsol": 0.02, "LDA": -0.02, "RPBE": 0.1}, {"member": "Ti-ended TiN(111)", "note": "Its cell has 79 Å², with an electrode strained by up to 1%. The film is reconstructed at the face that the polarisation points towards, which can move a barrier by several tenths of an eV. It has doubts on spin, carriers that may spill into the film in r²SCAN+rVV10 and a barrier that electrons in the film probably pin.", "r²SCAN+rVV10": -0.08, "PBEsol": -0.11, "LDA": -0.19, "RPBE": 0.04}, {"member": "W(110)", "note": "Its cell has 79 Å², with an electrode strained by up to 2%. The film is reconstructed at the face that the polarisation points towards, which can move a barrier by several tenths of an eV.", "r²SCAN+rVV10": 0.14, "PBEsol": 0.09, "LDA": 0.04, "RPBE": 0.25}], "agreement": {"margin": 0.03, "all methods": {"on_each_member's_sign": {"agree": 1, "disagree": 1, "too_close_to_tell": 1}, "on_each_pair's_order": {"agree": 3, "disagree": 0}}, "PBEsol against r²SCAN+rVV10": {"on_each_member's_sign": {"agree": 2, "disagree": 0, "too_close_to_tell": 1}, "on_each_pair's_order": {"agree": 3, "disagree": 0}, "mean_difference": -0.0333, "mean_absolute_difference_as_percent_of_the_mean_size": 38.5, "mean_absolute_difference_in_changes_between_members_as_percent_of_their_mean_size": 13.6}, "LDA against r²SCAN+rVV10": {"on_each_member's_sign": {"agree": 2, "disagree": 0, "too_close_to_tell": 1}, "on_each_pair's_order": {"agree": 3, "disagree": 0}, "mean_difference": -0.09, "mean_absolute_difference_as_percent_of_the_mean_size": 103.8, "mean_absolute_difference_in_changes_between_members_as_percent_of_their_mean_size": 22.7}, "RPBE against r²SCAN+rVV10": {"on_each_member's_sign": {"agree": 2, "disagree": 1}, "on_each_pair's_order": {"agree": 3, "disagree": 0}, "mean_difference": 0.0967, "mean_absolute_difference_as_percent_of_the_mean_size": 111.5, "mean_absolute_difference_in_changes_between_members_as_percent_of_their_mean_size": 27.3}}}, {"quantity": "the energy of the change, with the film polarised upwards, in eV for each atom or OH added, removed or replaced, against the gases' molecules", "methods_and_checks": ["Each is a shorted, periodic stack at 0 K, relaxed in r²SCAN+rVV10 in VASP from one domain, with interfaces that the learned potential PET-MAD proposed. The other methods are single points on that structure. The electrodes are strained onto the film, by amounts and in cells that can differ between members. An alloy is one ordered arrangement. A stack with an electrode of pure Fe, Co or Ni has collinear spin, and any other has no spin, even if it's magnetic. These energies have no measured values to be checked against. Faces of nearly the same energy can have very different barriers, and the search can miss a lower one. Between HfO₂, Hf₀.₅Zr₀.₅O₂ and ZrO₂ on one electrode, beyond the usual shift between those films, 30% of the barriers differed by over 0.25 eV (14% of their mean), and the worst by 2.5 eV, which can reverse the change on switching. So such a difference may come from the face that was found, and not from the film or electrode."], "members": [{"member": "Mo(110)", "note": "Its cell has 79 Å², with an electrode strained by up to 2%. The film is reconstructed at the face that the polarisation points towards, which can move a barrier by several tenths of an eV. It has doubts on the k-mesh.", "r²SCAN+rVV10": 2.21, "PBEsol": 1.96, "LDA": 2.02, "RPBE": 2.19}, {"member": "Ti-ended TiN(111)", "note": "Its cell has 79 Å², with an electrode strained by up to 1%. The film is reconstructed at the face that the polarisation points towards, which can move a barrier by several tenths of an eV. It has doubts on spin, carriers that may spill into the film in r²SCAN+rVV10 and a barrier that electrons in the film probably pin.", "r²SCAN+rVV10": 1.78, "PBEsol": 1.63, "LDA": 1.62, "RPBE": 1.91}, {"member": "W(110)", "note": "Its cell has 79 Å², with an electrode strained by up to 2%. The film is reconstructed at the face that the polarisation points towards, which can move a barrier by several tenths of an eV.", "r²SCAN+rVV10": 2.22, "PBEsol": 1.98, "LDA": 2.04, "RPBE": 2.25}], "agreement": {"margin": 0.05, "all methods": {"on_each_member's_sign": {"agree": 3, "disagree": 0}, "on_each_pair's_order": {"agree": 2, "disagree": 0, "too_close_to_tell": 1}}, "PBEsol against r²SCAN+rVV10": {"on_each_member's_sign": {"agree": 3, "disagree": 0}, "on_each_pair's_order": {"agree": 2, "disagree": 0, "too_close_to_tell": 1}, "mean_difference": -0.213, "mean_absolute_difference_as_percent_of_the_mean_size": 10.3, "mean_absolute_difference_in_changes_between_members_as_percent_of_their_mean_size": 22.7}, "LDA against r²SCAN+rVV10": {"on_each_member's_sign": {"agree": 3, "disagree": 0}, "on_each_pair's_order": {"agree": 2, "disagree": 0, "too_close_to_tell": 1}, "mean_difference": -0.177, "mean_absolute_difference_as_percent_of_the_mean_size": 8.5, "mean_absolute_difference_in_changes_between_members_as_percent_of_their_mean_size": 6.8}, "RPBE against r²SCAN+rVV10": {"on_each_member's_sign": {"agree": 3, "disagree": 0}, "on_each_pair's_order": {"agree": 2, "disagree": 0, "too_close_to_tell": 1}, "mean_difference": 0.0467, "mean_absolute_difference_as_percent_of_the_mean_size": 2.9, "mean_absolute_difference_in_changes_between_members_as_percent_of_their_mean_size": 34.1}}}, {"quantity": "the energy of the change, with the film polarised downwards, in eV for each atom or OH added, removed or replaced, against the gases' molecules", "methods_and_checks": ["Each is a shorted, periodic stack at 0 K, relaxed in r²SCAN+rVV10 in VASP from one domain, with interfaces that the learned potential PET-MAD proposed. The other methods are single points on that structure. The electrodes are strained onto the film, by amounts and in cells that can differ between members. An alloy is one ordered arrangement. A stack with an electrode of pure Fe, Co or Ni has collinear spin, and any other has no spin, even if it's magnetic. These energies have no measured values to be checked against. Faces of nearly the same energy can have very different barriers, and the search can miss a lower one. Between HfO₂, Hf₀.₅Zr₀.₅O₂ and ZrO₂ on one electrode, beyond the usual shift between those films, 30% of the barriers differed by over 0.25 eV (14% of their mean), and the worst by 2.5 eV, which can reverse the change on switching. So such a difference may come from the face that was found, and not from the film or electrode."], "members": [{"member": "Mo(110)", "note": "Its cell has 79 Å², with an electrode strained by up to 2%. The film is reconstructed at the face that the polarisation points towards, which can move a barrier by several tenths of an eV. It has doubts on the k-mesh.", "r²SCAN+rVV10": 2.15, "PBEsol": 1.94, "LDA": 2.04, "RPBE": 2.03}, {"member": "Ti-ended TiN(111)", "note": "Its cell has 79 Å², with an electrode strained by up to 1%. The film is reconstructed at the face that the polarisation points towards, which can move a barrier by several tenths of an eV. It has doubts on spin, carriers that may spill into the film in r²SCAN+rVV10 and a barrier that electrons in the film probably pin.", "r²SCAN+rVV10": 1.92, "PBEsol": 1.8, "LDA": 1.93, "RPBE": 1.84}, {"member": "W(110)", "note": "Its cell has 79 Å², with an electrode strained by up to 2%. The film is reconstructed at the face that the polarisation points towards, which can move a barrier by several tenths of an eV.", "r²SCAN+rVV10": 1.99, "PBEsol": 1.84, "LDA": 1.98, "RPBE": 1.85}], "agreement": {"margin": 0.05, "all methods": {"on_each_member's_sign": {"agree": 3, "disagree": 0}, "on_each_pair's_order": {"agree": 2, "disagree": 0, "too_close_to_tell": 1}}, "PBEsol against r²SCAN+rVV10": {"on_each_member's_sign": {"agree": 3, "disagree": 0}, "on_each_pair's_order": {"agree": 2, "disagree": 0, "too_close_to_tell": 1}, "mean_difference": -0.16, "mean_absolute_difference_as_percent_of_the_mean_size": 7.9, "mean_absolute_difference_in_changes_between_members_as_percent_of_their_mean_size": 39.1}, "LDA against r²SCAN+rVV10": {"on_each_member's_sign": {"agree": 3, "disagree": 0}, "on_each_pair's_order": {"agree": 2, "disagree": 0, "too_close_to_tell": 1}, "mean_difference": -0.0367, "mean_absolute_difference_as_percent_of_the_mean_size": 2.1, "mean_absolute_difference_in_changes_between_members_as_percent_of_their_mean_size": 52.2}, "RPBE against r²SCAN+rVV10": {"on_each_member's_sign": {"agree": 3, "disagree": 0}, "on_each_pair's_order": {"agree": 2, "disagree": 0, "too_close_to_tell": 1}, "mean_difference": -0.113, "mean_absolute_difference_as_percent_of_the_mean_size": 5.6, "mean_absolute_difference_in_changes_between_members_as_percent_of_their_mean_size": 26.1}}}]}